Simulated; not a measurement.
{"material": "amorphous SiO₂/largely crystalline HfO₂ with an oxide layer of Ge", "family": "dipole layers between amorphous silica and largely crystalline hafnia", "design": {"dopant": "Ge", "codopant": null, "share": 50}, "added_cations_1e14_per_cm2": {"Ge": 7.26}, "method": "Learned potentials made this structure. NEP89 quenched the two films, and PET-MAD relaxed them, and then, with every mass set to 25 u, melted the middle of the stack at 5000 K, held it at 3200 K for 4.5 ps, cooled it to 1400 K in 9 ps and then to 100 K, and relaxed it. r²SCAN at 500 eV (PAW, Γ point, dipole correction) then relaxed it for up to 12 steps, towards 0.12 eV/Å. Atoms tagged 0 stayed where the potentials put them, and those tagged 2 moved as one body. The undoped stacks' and crystalline oxides' values were calculated beforehand in the DFT code, with the same PAW files. A threshold shift is the vacuum step of a blank, which is the same stack with a layer of HfO₂, less this stack's.", "check_against_measurements": "This method missed its check: for six elements, differences between mean shifts were 0.32 V off, where 0.25 was allowed and predicting no change gives 0.44. That supports a large change's direction, and not its size. The other quantities are unchecked. No measured shift was compared for Ge.", "limits": "There is no silicon channel, gate metal or fixed charge, and the layer was put at the interface by hand. The potentials have no explicit long-range electrostatics. PET-MAD's energies favour large dipoles more than r²SCAN's do, so it probably exaggerates differences between layers. The slab's free faces can set its gap. The melt's height is fixed by an assumed volume for each oxide, which the added thickness mostly repeats.", "note": "This is one small glass. Its step scatters from glass to glass by 0.6 to 1.2 V, depending on the layer, so only the mean of many is a prediction. A state's shares are as the DFT code divides it among the atoms, and another division would give other shares.", "zero_of_the_shifts": "The blank only adds HfO₂ to HfO₂, which should shift nothing, yet its vacuum step lies 0.26 ± 0.05 V from that of the stack with no layer, for an unknown cause. So the zero of these shifts is unsure by about that much, and those from the blank were mostly more negative than the measured ones.", "threshold_shift_of_all_cells_V": {"mean": 0.011, "standard_error": 0.078, "cells": 122, "mean_from_the_stack_with_no_layer": 0.277}, "r2SCAN": {"vacuum_step_hafnia_less_silica_eV": -1.259, "slab_gap_eV": 3.71, "highest_filled_state_shares": {"O": 0.95, "Si": 0.0, "Hf": 0.04, "Ge": 0.0}, "lowest_empty_state_shares": {"O": 0.56, "Si": 0.02, "Hf": 0.2, "Ge": 0.22}, "threshold_shift_V": -0.647, "largest_force_left_eV_per_angstrom": 0.255, "dopants": {"Ge": {"effective_coordination_number": 4.28, "oxygen_bond_angstrom": 1.782, "share_of_its_oxygens_on_Si": 0.32, "share_of_its_oxygens_on_Hf": 0.58}}, "Si_O_Si_bridges": 42, "oxygens_on_one_Si": 12, "O_O_bonds": 0}, "structure_from_the_learned_potentials": {"cell_angstrom": [10.5, 10.5, 29.0], "elements": "O O O O O Si O Si O O O O Si O Si O Si O Si O O O O Si O Si Si Si O Si O O O Si O Si Si O Si Si O O Si O O Si O Si O O O O O O O Si Si O O O O Si O O O O O O Si O O Si O Hf O O O O Hf Hf O O Hf O O Hf O O Hf O Hf O O O O O Hf O Hf O O O O O O O Hf O O O Hf Hf Hf O O Hf O Hf Hf O O O Hf Hf Hf O O O O O O Hf Hf Hf O O Hf O O O O O O Hf O Ge O O O O Ge O O Ge O Ge O O O Ge Ge O O O Ge O O Ge", "tags": "000101110101011001100000000101101110000000101101110011000101111110111101122221211211221121212222121122221221211221121212221111222112111211111212111111111111111111111111", "positions_angstrom": [[1.98, 3.914, 7.845], [7.871, 2.614, 7.963], [5.545, 5.747, 6.467], [4.531, 0.489, 12.186], [4.013, 0.08, 5.887], [0.87, 1.493, 11.67], [4.435, 5.548, 10.249], [0.941, 4.619, 11.613], [9.98, 6.447, 5.085], [10.383, 5.522, 12.461], [4.756, 4.007, 8.235], [6.042, 1.167, 10.308], [0.583, 4.335, 8.575], [7.298, 9.628, 9.439], [3.1, 10.299, 12.159], [0.914, 9.46, 8.825], [7.845, 2.907, 6.348], [0.548, 3.06, 11.904], [1.983, 0.045, 9.413], [8.814, 4.104, 5.827], [8.344, 1.584, 5.513], [6.611, 7.559, 8.144], [1.002, 4.284, 5.431], [5.262, 9.753, 6.503], [1.362, 9.98, 6.311], [8.335, 0.04, 6.035], [10.143, 5.045, 5.926], [8.964, 10.467, 12.904], [5.351, 8.254, 5.88], [6.382, 3.717, 16.59], [10.214, 0.451, 12.036], [2.798, 0.661, 8.139], [6.888, 6.165, 11.182], [7.438, 0.385, 10.432], [2.112, 1.014, 12.586], [9.176, 7.733, 5.724], [5.084, 4.227, 6.665], [10.095, 8.07, 7.02], [2.203, 3.553, 6.257], [0.196, 9.522, 7.376], [6.27, 3.27, 6.097], [4.989, 9.603, 8.09], [5.155, 1.799, 11.5], [9.394, 0.018, 7.29], [8.589, 1.491, 10.146], [4.818, 4.027, 9.841], [2.123, 1.965, 5.952], [5.306, 6.61, 11.124], [7.695, 10.282, 11.905], [6.314, 3.786, 10.429], [6.756, 10.362, 6.374], [8.835, 9.25, 5.106], [5.282, 8.068, 10.392], [3.078, 9.06, 13.183], [10.26, 2.956, 8.747], [2.582, 0.539, 6.539], [6.294, 7.138, 6.597], [2.79, 9.808, 10.624], [7.734, 7.048, 5.916], [4.86, 3.06, 16.85], [8.655, 4.255, 10.081], [7.482, 4.652, 11.131], [7.963, 4.202, 12.613], [2.412, 4.952, 12.193], [1.252, 1.297, 10.118], [10.331, 5.324, 7.528], [4.101, 2.827, 10.723], [0.93, 4.967, 10.031], [8.769, 2.826, 9.268], [7.008, 3.077, 15.247], [3.7, 4.014, 5.849], [5.996, 8.736, 9.067], [6.004, 2.447, 12.73], [1.726, 7.456, 22.387], [5.224, 0.773, 23.915], [10.476, 1.087, 22.088], [5.223, 3.58, 23.853], [9.146, 1.071, 16.54], [8.727, 2.206, 22.382], [0.078, 2.196, 15.771], [9.677, 10.239, 18.666], [1.724, 0.774, 23.91], [8.45, 1.325, 18.441], [6.19, 0.247, 14.558], [5.227, 8.834, 23.861], [5.227, 7.457, 22.391], [5.646, 5.35, 19.189], [4.552, 9.886, 19.395], [3.477, 10.122, 23.486], [1.807, 7.533, 20.343], [10.478, 10.124, 23.484], [1.23, 0.695, 17.342], [3.475, 1.088, 22.095], [8.726, 6.021, 23.912], [5.221, 6.02, 23.914], [6.98, 8.865, 21.91], [6.246, 9.627, 16.159], [10.476, 6.34, 22.093], [10.305, 9.792, 16.512], [5.062, 7.677, 20.294], [1.724, 6.02, 23.908], [3.475, 6.34, 22.092], [1.722, 3.581, 23.847], [6.975, 6.341, 22.099], [9.959, 3.793, 14.742], [3.469, 3.61, 21.897], [10.473, 4.87, 23.477], [6.78, 0.758, 17.312], [10.475, 8.861, 21.906], [2.031, 9.861, 19.696], [2.857, 9.947, 17.74], [3.472, 4.87, 23.478], [5.224, 2.206, 22.386], [0.72, 8.436, 17.926], [8.36, 8.929, 15.965], [6.977, 10.123, 23.491], [8.724, 2.514, 20.121], [1.724, 2.205, 22.379], [6.859, 8.751, 19.78], [1.729, 8.832, 23.856], [8.724, 3.582, 23.851], [10.471, 3.611, 21.894], [1.522, 6.785, 17.148], [5.133, 6.543, 17.777], [0.144, 8.876, 19.815], [8.732, 8.028, 20.173], [6.974, 3.614, 21.9], [6.976, 1.091, 22.101], [8.727, 8.833, 23.864], [7.123, 0.16, 19.596], [0.454, 0.447, 14.984], [6.974, 4.871, 23.483], [6.942, 4.038, 19.861], [5.26, 1.1, 18.668], [7.255, 3.255, 17.917], [8.73, 0.774, 23.912], [10.27, 4.105, 19.645], [3.282, 1.505, 18.452], [8.413, 6.288, 14.341], [5.57, 2.426, 20.123], [2.656, 6.722, 14.564], [3.484, 8.864, 21.905], [6.384, 8.149, 17.865], [8.727, 7.46, 22.392], [8.621, 5.105, 19.886], [1.66, 2.178, 18.338], [3.748, 4.191, 14.494], [4.971, 8.149, 15.404], [4.687, 6.502, 12.65], [3.324, 5.548, 17.012], [9.218, 4.89, 13.618], [4.515, 10.421, 16.838], [3.331, 7.819, 18.21], [3.477, 3.972, 16.22], [0.669, 5.519, 18.334], [6.874, 1.758, 14.091], [6.13, 5.31, 16.507], [8.559, 1.272, 13.825], [1.415, 2.754, 19.977], [3.405, 5.584, 13.45], [9.103, 7.81, 14.776], [0.084, 7.581, 15.687], [1.987, 3.09, 16.615], [9.286, 8.977, 13.479], [3.37, 8.359, 14.742], [10.34, 2.799, 17.967], [2.292, 8.933, 16.004], [3.382, 8.546, 20.054]]}, "structure_after_r2SCAN": {"cell_angstrom": [10.5, 10.5, 29.0], "elements": "O O O O O Si O Si O O O O Si O Si O Si O Si O O O O Si O Si Si Si O Si O O O Si O Si Si O Si Si O O Si O O Si O Si O O O O O O O Si Si O O O O Si O O O O O O Si O O Si O Hf O O O O Hf Hf O O Hf O O Hf O O Hf O Hf O O O O O Hf O Hf O O O O O O O Hf O O O Hf Hf Hf O O Hf O Hf Hf O O O Hf Hf Hf O O O O O O Hf Hf Hf O O Hf O O O O O O Hf O Ge O O O O Ge O O Ge O Ge O O O Ge Ge O O O Ge O O Ge", "tags": "000101110101011001100000000101101110000000101101110011000101111110111101122221211211221121212222121122221221211221121212221111222112111211111212111111111111111111111111", "positions_angstrom": [[1.98, 3.914, 7.845], [7.871, 2.614, 7.963], [5.545, 5.747, 6.467], [4.53, 0.593, 12.164], [4.013, 0.08, 5.887], [0.842, 1.65, 11.665], [4.357, 5.614, 10.215], [0.857, 4.774, 11.577], [9.98, 6.447, 5.085], [10.276, 5.727, 12.332], [4.756, 4.007, 8.235], [6.079, 1.261, 10.367], [0.583, 4.335, 8.575], [7.264, 9.648, 9.513], [3.076, 10.465, 12.138], [0.914, 9.46, 8.825], [7.845, 2.907, 6.348], [0.497, 3.214, 11.876], [1.943, 0.091, 9.412], [8.814, 4.104, 5.827], [8.344, 1.584, 5.513], [6.611, 7.559, 8.144], [1.002, 4.284, 5.431], [5.262, 9.753, 6.503], [1.362, 9.98, 6.311], [8.335, 0.04, 6.035], [10.143, 5.045, 5.926], [8.9, 10.802, 13.027], [5.351, 8.254, 5.88], [5.999, 4.176, 16.52], [10.17, 0.688, 12.151], [2.798, 0.661, 8.139], [6.823, 6.258, 11.046], [7.436, 0.414, 10.496], [2.12, 1.207, 12.544], [9.176, 7.733, 5.724], [5.084, 4.227, 6.665], [10.095, 8.07, 7.02], [2.203, 3.553, 6.257], [0.196, 9.522, 7.376], [6.27, 3.27, 6.097], [4.989, 9.603, 8.09], [5.104, 1.921, 11.472], [9.394, 0.018, 7.29], [8.599, 1.49, 10.146], [4.746, 4.093, 9.825], [2.123, 1.965, 5.952], [5.237, 6.682, 11.079], [7.727, 10.343, 11.983], [6.234, 3.857, 10.421], [6.756, 10.362, 6.374], [8.835, 9.25, 5.106], [5.203, 8.136, 10.359], [3.014, 9.27, 13.192], [10.26, 2.956, 8.747], [2.582, 0.539, 6.539], [6.294, 7.138, 6.597], [2.768, 9.908, 10.632], [7.734, 7.048, 5.916], [4.492, 3.522, 16.888], [8.599, 4.26, 10.061], [7.412, 4.745, 11.055], [7.851, 4.416, 12.576], [2.322, 5.126, 12.143], [1.175, 1.327, 10.116], [10.331, 5.324, 7.528], [4.022, 2.87, 10.65], [0.891, 5.046, 9.986], [8.765, 2.827, 9.268], [6.649, 3.458, 15.226], [3.7, 4.014, 5.849], [5.993, 8.749, 9.066], [5.79, 2.711, 12.717], [1.227, 8.112, 22.341], [4.724, 1.429, 23.869], [9.976, 1.742, 22.042], [4.723, 4.236, 23.807], [8.707, 1.654, 16.498], [8.227, 2.862, 22.336], [-0.25, 2.784, 15.818], [9.216, 10.815, 18.628], [1.224, 1.429, 23.864], [7.993, 1.88, 18.438], [6.067, 0.56, 14.549], [4.728, 9.489, 23.815], [4.728, 8.113, 22.345], [5.238, 5.964, 19.073], [4.102, 10.466, 19.256], [2.977, 10.777, 23.44], [1.318, 8.137, 20.285], [9.978, 10.779, 23.438], [0.781, 1.199, 17.342], [2.976, 1.743, 22.049], [8.227, 6.676, 23.866], [4.722, 6.675, 23.868], [6.48, 9.521, 21.864], [5.819, 10.072, 16.204], [9.976, 6.995, 22.046], [9.781, 10.438, 16.462], [4.581, 8.312, 20.279], [1.225, 6.675, 23.862], [2.976, 6.996, 22.046], [1.223, 4.236, 23.801], [6.476, 6.997, 22.053], [9.689, 4.321, 14.744], [2.97, 4.265, 21.851], [9.974, 5.525, 23.431], [6.352, 1.215, 17.28], [9.976, 9.516, 21.86], [1.577, 10.406, 19.55], [2.438, 10.438, 17.595], [2.972, 5.526, 23.432], [4.725, 2.861, 22.34], [0.139, 8.943, 17.791], [8.072, 9.168, 16.088], [6.478, 10.779, 23.444], [8.234, 3.091, 20.103], [1.225, 2.861, 22.333], [6.362, 9.366, 19.758], [1.23, 9.487, 23.81], [8.225, 4.237, 23.805], [9.971, 4.267, 21.848], [1.078, 7.23, 17.256], [4.726, 7.086, 17.59], [-0.343, 9.397, 19.723], [8.237, 8.628, 20.138], [6.474, 4.27, 21.854], [6.476, 1.746, 22.055], [8.228, 9.488, 23.818], [6.646, 0.778, 19.589], [0.136, 1.066, 15.008], [6.474, 5.526, 23.437], [6.482, 4.638, 19.798], [4.804, 1.727, 18.593], [6.848, 3.767, 17.88], [8.231, 1.43, 23.866], [9.813, 4.643, 19.692], [2.831, 2.033, 18.373], [8.169, 6.77, 14.02], [5.076, 3.042, 20.049], [2.412, 6.983, 14.395], [2.985, 9.519, 21.859], [5.977, 8.686, 17.862], [8.228, 8.115, 22.346], [8.17, 5.673, 19.823], [1.191, 2.634, 18.406], [3.514, 4.504, 14.534], [4.57, 8.43, 15.605], [4.643, 6.609, 12.609], [2.92, 6.034, 16.973], [9.032, 5.314, 13.497], [4.069, 10.928, 16.65], [2.889, 8.36, 18.184], [3.098, 4.433, 16.234], [0.29, 5.996, 18.513], [6.675, 2.11, 14.092], [5.731, 5.761, 16.394], [8.353, 1.685, 13.742], [0.946, 3.203, 20.042], [3.265, 5.836, 13.392], [8.897, 8.07, 14.931], [-0.231, 7.334, 15.724], [1.584, 3.623, 16.632], [9.344, 9.488, 13.924], [3.022, 8.595, 14.773], [9.936, 3.301, 18.003], [1.87, 9.241, 15.922], [2.916, 9.148, 19.988]]}, "run_times": ["melt and quench of 2 cells with the learned potential PET-MAD, 64 runs (168 atoms): 2,081 to 5,471 s each on 4 vCPUs (AMD EPYC, Intel Xeon).", "r²SCAN relaxation, 127 runs (168 atoms): 105 to 749 s each on 16 vCPUs (AMD EPYC, Intel Xeon).", "HSE06 single point, 4 runs (168 atoms): 431 to 1,491 s each on 16 vCPUs (AMD EPYC, Intel Xeon)."]}